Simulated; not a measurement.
{"material": "amorphous SiO₂/largely crystalline HfO₂ with an oxide layer of 50% Sc and 50% Sr", "family": "dipole layers between amorphous silica and largely crystalline hafnia", "design": {"dopant": "Sr", "codopant": "Sc", "share": 50}, "added_cations_1e14_per_cm2": {"Sc": 3.63, "Sr": 3.63}, "method": "Learned potentials made this structure. NEP89 quenched the two films, and PET-MAD relaxed them, and then, with every mass set to 25 u, melted the middle of the stack at 5000 K, held it at 3200 K for 4.5 ps, cooled it to 1400 K in 9 ps and then to 100 K, and relaxed it. r²SCAN at 500 eV (PAW, Γ point, dipole correction) then relaxed it for up to 12 steps, towards 0.12 eV/Å. Atoms tagged 0 stayed where the potentials put them, and those tagged 2 moved as one body. The undoped stacks' and crystalline oxides' values were calculated beforehand in the DFT code, with the same PAW files. A threshold shift is the vacuum step of a blank, which is the same stack with a layer of HfO₂, less this stack's.", "check_against_measurements": "This method missed its check: for six elements, differences between mean shifts were 0.32 V off, where 0.25 was allowed and predicting no change gives 0.44. That supports a large change's direction, and not its size. The other quantities are unchecked. Measured with Sc alone, in other stacks: −0.05 V for a whole film of its oxide, with fixed charge taken out (Adachi et al., ECS Transactions 11(4), 157, 2007). Measured with Sr alone, in other stacks: the most negative of five caps of unknown dose (Kirsch et al., Applied Physics Letters, 2008), whose shifts were 0.25 to 0.6 V in size (Sivasubramani et al., VLSI Symposium 2007).", "limits": "There is no silicon channel, gate metal or fixed charge, and the layer was put at the interface by hand. The potentials have no explicit long-range electrostatics. PET-MAD's energies favour large dipoles more than r²SCAN's do, so it probably exaggerates differences between layers. The slab's free faces can set its gap. The melt's height is fixed by an assumed volume for each oxide, which the added thickness mostly repeats.", "note": "This is one small glass. Its step scatters from glass to glass by 0.6 to 1.2 V, depending on the layer, so only the mean of many is a prediction. A state's shares are as the DFT code divides it among the atoms, and another division would give other shares.", "zero_of_the_shifts": "The blank only adds HfO₂ to HfO₂, which should shift nothing, yet its vacuum step lies 0.26 ± 0.05 V from that of the stack with no layer, for an unknown cause. So the zero of these shifts is unsure by about that much, and those from the blank were mostly more negative than the measured ones.", "threshold_shift_of_all_cells_V": {"mean": -0.715, "standard_error": 0.079, "cells": 128, "mean_from_the_stack_with_no_layer": -0.45}, "r2SCAN": {"vacuum_step_hafnia_less_silica_eV": -0.506, "slab_gap_eV": 4.297, "highest_filled_state_shares": {"O": 0.95, "Si": 0.0, "Hf": 0.04, "Sc": 0.0, "Sr": 0.0}, "lowest_empty_state_shares": {"O": 0.45, "Si": 0.06, "Hf": 0.11, "Sc": 0.36, "Sr": 0.02}, "threshold_shift_V": -0.41, "largest_force_left_eV_per_angstrom": 0.935, "dopants": {"Sc": {"effective_coordination_number": 4.38, "oxygen_bond_angstrom": 2.043, "share_of_its_oxygens_on_Si": 0.63, "share_of_its_oxygens_on_Hf": 0.53}, "Sr": {"effective_coordination_number": 6.67, "oxygen_bond_angstrom": 2.563, "share_of_its_oxygens_on_Si": 0.73, "share_of_its_oxygens_on_Hf": 0.58}}, "Si_O_Si_bridges": 38, "oxygens_on_one_Si": 20, "O_O_bonds": 0}, "structure_from_the_learned_potentials": {"cell_angstrom": [10.5, 10.5, 29.0], "elements": "O O O O O O O O O O Si O O Si O Si O Si Si Si O O Si O Si Si O O O O O O O O O Si Si Si Si O O O O Si Si Si Si O O O O O O Si O Si Si Si O Si Si O O O Si O O O O O O O O O Hf O O Hf O O O O Hf Hf O Hf Hf O O O O O O O Hf Hf Hf O O O Hf O O O O Hf O O O O O Hf Hf O O O O Hf O O O Hf Hf O O Hf Hf O O O Hf O Hf O O Hf Hf O Hf O Hf O O O O O O O O Sc O Sr Sc Sr Sc O Sr O O O Sc Sr", "tags": "111111010110011001101100110001111110100000001100101011010100010101000000212212122222111121121111122112211112221212222211212122112222211111212211111111111111111111", "positions_angstrom": [[1.138, 4.784, 10.751], [5.763, 6.102, 17.05], [0.087, 10.376, 10.988], [1.96, 2.693, 13.664], [9.493, 5.89, 11.297], [10.35, 4.502, 13.194], [4.453, 9.65, 6.792], [8.306, 9.74, 10.039], [8.537, 1.467, 6.344], [7.849, 7.252, 10.0], [3.191, 3.252, 12.764], [7.376, 3.233, 5.031], [0.946, 4.693, 7.033], [1.014, 8.387, 16.807], [4.553, 2.391, 13.083], [6.876, 3.673, 8.954], [5.668, 2.308, 6.556], [4.768, 0.94, 13.832], [2.322, 4.027, 9.991], [7.638, 4.477, 6.072], [7.516, 4.678, 10.058], [6.956, 2.131, 9.48], [7.037, 1.801, 5.816], [3.736, 7.984, 8.851], [9.912, 9.897, 12.425], [9.828, 10.108, 9.564], [4.227, 7.091, 6.445], [0.634, 2.072, 6.624], [2.06, 8.692, 6.926], [6.612, 8.442, 11.993], [4.011, 10.206, 13.087], [3.28, 5.26, 9.363], [8.818, 0.546, 12.84], [0.332, 9.46, 13.624], [1.221, 6.61, 12.774], [10.15, 5.696, 7.056], [7.882, 8.508, 11.024], [1.544, 3.213, 7.362], [5.978, 0.838, 9.203], [6.539, 0.26, 5.439], [0.088, 8.867, 8.758], [5.784, 6.479, 8.421], [7.687, 3.846, 7.57], [4.573, 2.698, 7.682], [6.155, 6.462, 15.516], [4.371, 6.549, 9.404], [0.469, 8.68, 7.176], [9.09, 5.178, 5.931], [4.684, 6.927, 10.936], [5.279, 3.87, 8.596], [4.82, 6.754, 14.599], [10.352, 9.984, 6.4], [3.079, 3.134, 11.11], [7.91, 0.856, 14.163], [9.738, 0.863, 8.531], [0.409, 5.439, 12.004], [5.798, 6.813, 6.814], [8.66, 5.88, 9.913], [4.536, 1.378, 8.638], [9.944, 0.983, 6.93], [3.575, 8.362, 7.262], [3.508, 4.819, 13.06], [6.461, 5.6, 5.985], [8.343, 10.378, 15.352], [6.073, 9.755, 6.655], [4.078, 1.132, 15.328], [9.519, 5.755, 8.55], [6.605, 8.215, 6.503], [3.15, 3.108, 7.021], [6.627, 10.364, 8.071], [1.504, 2.949, 8.95], [10.481, 7.232, 6.659], [4.822, 1.311, 22.152], [2.06, 1.537, 17.623], [1.32, 8.032, 23.542], [1.318, 9.286, 21.958], [6.684, 0.108, 20.229], [6.569, 5.448, 22.441], [1.94, 5.172, 15.416], [1.322, 6.56, 22.154], [6.568, 4.073, 23.912], [8.316, 9.288, 21.959], [10.07, 5.449, 22.441], [4.822, 2.78, 23.543], [6.642, 8.139, 20.276], [1.505, 3.881, 19.873], [0.028, 1.362, 17.698], [10.415, 2.628, 19.432], [8.319, 6.563, 22.151], [8.566, 2.523, 17.809], [9.124, 8.468, 12.092], [1.323, 4.035, 21.962], [8.304, 5.192, 18.426], [3.166, 5.214, 20.249], [0.58, 3.819, 14.925], [10.03, 6.376, 18.565], [4.002, 1.867, 17.217], [3.072, 1.633, 23.969], [3.069, 4.074, 23.92], [7.338, 7.597, 15.463], [8.595, 3.696, 19.7], [10.065, 1.634, 23.969], [3.072, 6.884, 23.969], [6.26, 5.287, 20.254], [4.968, 0.462, 18.304], [6.461, 6.7, 18.883], [3.062, 2.622, 20.101], [6.569, 9.324, 23.917], [8.32, 1.316, 22.143], [4.82, 6.563, 22.15], [3.038, 10.007, 20.271], [10.067, 0.198, 22.442], [4.66, 3.77, 19.907], [6.568, 6.882, 23.968], [10.07, 6.884, 23.967], [4.826, 9.287, 21.956], [4.817, 4.036, 21.96], [3.069, 0.198, 22.441], [4.685, 7.786, 18.747], [10.028, 7.817, 19.966], [1.319, 1.311, 22.158], [4.909, 9.421, 19.819], [4.821, 8.032, 23.541], [10.114, 7.513, 16.594], [3.07, 9.325, 23.91], [8.32, 2.782, 23.538], [6.907, 1.301, 18.391], [6.68, 2.799, 19.716], [8.32, 4.04, 21.956], [6.574, 1.631, 23.966], [8.319, 8.033, 23.542], [10.068, 4.076, 23.913], [6.572, 0.196, 22.441], [1.072, 5.097, 18.298], [4.167, 3.737, 17.939], [7.765, 3.623, 16.043], [8.404, 9.142, 19.867], [10.122, 10.413, 20.23], [1.32, 2.784, 23.546], [8.349, 10.353, 18.136], [3.071, 5.446, 22.446], [10.065, 9.325, 23.914], [10.059, 5.097, 20.336], [0.181, 2.088, 15.903], [1.511, 7.898, 18.281], [5.562, 10.474, 10.48], [2.08, 8.084, 15.649], [9.468, 4.634, 15.815], [6.792, 5.052, 14.906], [1.181, 9.165, 19.954], [0.41, 9.914, 16.984], [3.2, 6.12, 17.557], [4.841, 9.091, 11.568], [9.582, 7.043, 14.165], [8.466, 8.903, 16.587], [8.124, 7.749, 18.274], [5.774, 5.425, 12.55], [6.34, 0.629, 13.838], [6.161, 2.344, 16.824], [8.084, 2.423, 14.568], [2.757, 6.423, 14.173], [1.782, 0.314, 14.769]]}, "structure_after_r2SCAN": {"cell_angstrom": [10.5, 10.5, 29.0], "elements": "O O O O O O O O O O Si O O Si O Si O Si Si Si O O Si O Si Si O O O O O O O O O Si Si Si Si O O O O Si Si Si Si O O O O O O Si O Si Si Si O Si Si O O O Si O O O O O O O O O Hf O O Hf O O O O Hf Hf O Hf Hf O O O O O O O Hf Hf Hf O O O Hf O O O O Hf O O O O O Hf Hf O O O O Hf O O O Hf Hf O O Hf Hf O O O Hf O Hf O O Hf Hf O Hf O Hf O O O O O O O O Sc O Sr Sc Sr Sc O Sr O O O Sc Sr", "tags": "111111010110011001101100110001111110100000001100101011010100010101000000212212122222111121121111122112211112221212222211212122112222211111212211111111111111111111", "positions_angstrom": [[1.212, 4.915, 10.495], [6.791, 5.66, 16.526], [0.121, 10.304, 11.057], [2.326, 2.691, 13.444], [9.57, 5.823, 11.293], [10.738, 4.364, 12.985], [4.453, 9.65, 6.792], [8.344, 9.727, 10.054], [8.537, 1.467, 6.344], [7.872, 7.209, 10.062], [3.496, 3.302, 12.529], [7.376, 3.233, 5.031], [0.946, 4.693, 7.033], [1.677, 8.365, 16.319], [4.856, 2.447, 12.819], [6.876, 3.673, 8.954], [5.668, 2.308, 6.556], [4.98, 1.051, 13.672], [2.392, 4.063, 9.868], [7.638, 4.477, 6.072], [7.543, 4.668, 10.052], [6.956, 2.133, 9.477], [7.037, 1.801, 5.816], [3.736, 7.984, 8.851], [9.908, 9.851, 12.512], [9.866, 10.112, 9.595], [4.227, 7.091, 6.445], [0.634, 2.072, 6.624], [2.06, 8.692, 6.926], [6.642, 8.44, 11.976], [4.155, 10.325, 12.974], [3.335, 5.287, 9.231], [8.918, 0.558, 12.919], [0.178, 9.429, 13.85], [1.389, 6.624, 12.567], [10.15, 5.696, 7.056], [7.929, 8.501, 11.042], [1.544, 3.213, 7.362], [5.978, 0.838, 9.203], [6.539, 0.26, 5.439], [0.088, 8.867, 8.758], [5.784, 6.479, 8.421], [7.687, 3.846, 7.57], [4.573, 2.698, 7.682], [6.762, 6.535, 15.103], [4.38, 6.567, 9.385], [0.469, 8.68, 7.176], [9.09, 5.178, 5.931], [4.684, 6.957, 10.915], [5.279, 3.87, 8.596], [5.24, 6.668, 14.539], [10.352, 9.984, 6.4], [3.2, 3.158, 10.919], [8.017, 1.112, 14.172], [9.738, 0.863, 8.531], [0.583, 5.42, 11.845], [5.798, 6.813, 6.814], [8.711, 5.856, 9.93], [4.536, 1.378, 8.638], [9.944, 0.983, 6.93], [3.575, 8.362, 7.262], [3.83, 4.862, 12.764], [6.461, 5.6, 5.985], [8.296, 10.896, 15.618], [6.073, 9.755, 6.655], [4.317, 1.281, 15.167], [9.519, 5.755, 8.55], [6.605, 8.215, 6.503], [3.15, 3.108, 7.021], [6.627, 10.364, 8.071], [1.504, 2.949, 8.95], [10.481, 7.232, 6.659], [5.678, 1.176, 21.601], [2.557, 1.856, 17.612], [2.175, 7.897, 22.99], [2.173, 9.151, 21.407], [7.505, -0.039, 19.626], [7.424, 5.312, 21.89], [2.355, 5.246, 15.089], [2.178, 6.425, 21.603], [7.424, 3.937, 23.36], [9.172, 9.153, 21.408], [10.925, 5.314, 21.89], [5.677, 2.645, 22.992], [7.481, 7.967, 19.825], [2.425, 3.553, 19.222], [0.556, 1.367, 17.497], [11.007, 2.616, 19.152], [9.175, 6.428, 21.6], [9.207, 2.602, 17.373], [9.163, 8.434, 12.104], [2.178, 3.899, 21.41], [9.093, 5.286, 17.922], [3.966, 5.015, 19.762], [1.045, 3.796, 14.735], [10.948, 6.242, 18.068], [4.525, 1.844, 17.101], [3.927, 1.498, 23.418], [3.925, 3.938, 23.369], [7.773, 7.816, 15.154], [9.253, 3.737, 19.246], [10.92, 1.499, 23.418], [3.927, 6.749, 23.418], [7.25, 5.137, 19.72], [5.725, 0.315, 17.778], [7.391, 6.645, 18.362], [4.166, 2.35, 19.498], [7.424, 9.189, 23.366], [9.176, 1.18, 21.592], [5.675, 6.427, 21.599], [3.881, 9.8, 19.674], [10.923, 0.063, 21.891], [5.569, 3.723, 19.375], [7.424, 6.746, 23.417], [10.925, 6.748, 23.416], [5.681, 9.152, 21.405], [5.672, 3.9, 21.409], [3.925, 0.063, 21.89], [5.622, 7.651, 18.067], [10.817, 7.766, 19.372], [2.174, 1.175, 21.607], [5.764, 9.261, 19.246], [5.677, 7.897, 22.99], [10.758, 7.557, 16.122], [3.925, 9.19, 23.359], [9.175, 2.647, 22.986], [7.637, 1.213, 17.766], [7.412, 2.633, 19.24], [9.175, 3.905, 21.404], [7.43, 1.496, 23.415], [9.174, 7.897, 22.991], [10.924, 3.94, 23.362], [7.427, 0.06, 21.89], [1.901, 4.891, 17.81], [4.67, 3.781, 17.489], [8.125, 3.932, 15.848], [9.228, 9.104, 19.347], [10.998, 10.341, 19.7], [2.175, 2.648, 22.994], [9.293, 10.438, 17.734], [3.926, 5.31, 21.895], [10.92, 9.19, 23.363], [10.816, 5.099, 19.796], [0.744, 2.019, 15.639], [2.267, 7.68, 17.698], [5.606, 10.465, 10.47], [2.666, 8.188, 15.062], [9.958, 4.684, 15.537], [7.552, 5.378, 14.237], [1.997, 9.055, 19.383], [1.292, 9.921, 16.707], [4.004, 6.039, 16.986], [4.888, 9.082, 11.528], [9.723, 6.688, 14.016], [9.144, 9.063, 16.046], [8.779, 7.961, 17.674], [6.106, 5.445, 12.265], [6.522, 0.696, 13.717], [6.681, 2.513, 16.567], [8.249, 2.712, 14.302], [3.065, 6.476, 13.817], [2.074, 0.313, 14.382]]}, "run_times": ["melt and quench of 2 cells with the learned potential PET-MAD, 64 runs (162 atoms): 1,805 to 4,701 s each on 4 vCPUs (AMD EPYC, Intel Xeon).", "r²SCAN relaxation, 128 runs (162 atoms): 118 to 1,779 s each on 16 vCPUs (AMD EPYC, Intel Xeon).", "HSE06 single point, 4 runs (162 atoms): 430 to 992 s each on 16 vCPUs (AMD EPYC, Intel Xeon)."]}